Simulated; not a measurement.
{"formula": "KSrPTe4", "space_group": "P2_1/m", "property": "relaxed structure and formation energy", "method": {"name": "r²SCAN+rVV10", "program": "dft"}, "notes": ["The values with spin–orbit coupling rest on a further run, with no atom moved. All the others leave it out.", "The hull is built from a list of measured and predicted phases of these elements, in the same method. Most of those were relaxed by a learned potential and then loosely by DFT, which in a few left the potential's cell as it was.", "A label such as Te1 counts that element's sites, in the structure's order.", "Our list of phases has no other structure of this formula, so none was compared.", "Without spin–orbit coupling, a narrow gap in r²SCAN+rVV10 of a compound of Sb, Te, Hg or Tl can be too wide as well as too narrow."], "caution": "Some of these results are doubtful; see the notes after them.", "values": {"formation_energy_eV_per_atom": -0.797, "energy_above_hull_meV_per_atom": 96, "cohesive_energy_eV_per_atom": 3.14, "band_gap_eV": 0.61, "gap_is_direct": false, "least_direct_gap_eV": 0.67, "density_g_per_cm3": 4.38, "volume_Å3_per_atom": 36.17, "magnetic_order": "none", "formation_energy_with_spin_orbit_eV_per_atom": -0.795, "band_gap_with_spin_orbit_eV": 0.56, "least_direct_gap_with_spin_orbit_eV": 0.66, "dimensions_of_bonding": 3, "is_polar": false, "nearest_neighbours_Å": {"P–Te": 2.45, "Sr–Te": 3.33, "K–Te": 3.56}, "neighbours": {"K": "8 Te at 3.56 to 3.93 Å", "Sr": "8 Te (6 at 3.33 to 3.41 and 2 at 3.91 Å) [1 more Te at 4.51 Å]", "P": "4 Te (1 at 2.45, 2 at 2.46 and 1 at 2.47 Å)", "Te1": "1 P at 2.45 Å, 1 Sr at 3.33 Å and 3 K (1 at 3.61 and 2 at 3.93 Å)", "Te2": "1 P at 2.47 Å, 3 Sr (1 at 3.38 and 2 at 3.91 Å) and 1 K at 3.68 Å", "Te3": "1 P at 2.46 Å, 2 Sr at 3.39 and 3.41 Å and 2 K at 3.56 and 3.60 Å"}, "shortest_distances_of_other_pairs_Å": {"Sr–P": 3.93, "K–P": 4.11}, "lowest_mixture_of_other_formulas": [{"formula": "K2Te5", "space_group": "C2/m", "share_of_atoms": 0.5, "formation_energy_eV_per_atom": -0.619, "structure_is_by_analogy": true}, {"formula": "SrTe", "space_group": "Fm-3m", "share_of_atoms": 0.286, "formation_energy_eV_per_atom": -2.04, "structure_is_from": "the Materials Project"}, {"formula": "P", "share_of_atoms": 0.143}, {"formula": "Te", "share_of_atoms": 0.071}], "energy_above_that_mixture_meV_per_atom": 96}, "structure": {"cell": {"a": 7.531, "b": 7.541, "c": 9.318, "beta": 106.88}, "sites": [["K", "2e", 0.2547, 0.25, 0.0625], ["Sr", "2e", 0.2412, 0.25, 0.5566], ["P", "2e", 0.794, 0.25, 0.6936], ["Te", "2e", 0.6021, 0.25, 0.8652], ["Te", "2e", 0.6153, 0.25, 0.426], ["Te", "4f", 0.0048, -0.0057, 0.7406]], "relaxed_in": "r²SCAN+rVV10", "before_relaxation": {"source": "a guess, made by putting other elements into a structure that a learned potential had relaxed, and scaling its cell", "space_group": "P2_1/m", "cell": {"a": 7.489, "b": 7.534, "c": 9.877, "beta": 107.32}, "sites": [["K", "2e", 0.2442, 0.25, 0.0614], ["Sr", "2e", 0.2373, 0.25, 0.5502], ["P", "2e", 0.7979, 0.25, 0.6893], ["Te", "2e", 0.6072, 0.25, 0.8405], ["Te", "2e", 0.6265, 0.25, 0.4456], ["Te", "4f", 0.0001, 0.0007, 0.7343]]}}, "notes_on_the_results": {"notes": ["DFT reaches this structure both by itself and after a learned potential has taken the relaxation's first steps. No distortion of lower symmetry was looked for, except any that an order of spins or orbitals brings, so the crystal may be unstable against one.", "With a gap as narrow as this crystal's, r²SCAN+rVV10 can put the wrong valley lowest, as it does in Ge.", "The formation energy is relative to bcc K, fcc Sr (ferromagnetic in r²SCAN+rVV10, unlike the real metal; the moments lower that metal by about 8 meV per Sr atom), black P (measured enthalpies usually start from red P or else from white P, which lies higher) and trigonal Te.", "No moments survive from a start with parallel spins.", "The band gap is indirect, from Γ to the zone-boundary point k = (0.5, 0, 0). The least direct gap lies at the zone-boundary point k = (0.5, 0, 0). Here k is in the reciprocal axes of the conventional cell."], "on_the_method": {"known_error": "On compounds with a large volume per atom in our tests, it missed measured formation enthalpies by 0.06 eV per atom and volumes by 1.7% on average. Its competing phases and elements may have used any of our builds. Put on one zero, their energies agreed within 0.13 meV per atom in nine of ten, but about one magnetic run in fifty ended in another state."}}, "run_times": {"relaxation_and_ground_state": ["The learned potential PET-MAD, first guess at the structure, which DFT may not use (14 atoms): 8 s on 4 vCPUs (Intel Xeon).", "r²SCAN+rVV10 single point, 2 runs (14 atoms, 3×3×3 k-mesh, spin-polarised): 5 to 10 s each on 16 vCPUs.", "r²SCAN+rVV10 single point (14 atoms, 24 k-points): 16 s on 4 vCPUs (Intel Xeon).", "r²SCAN+rVV10 relaxation, 4 runs (14 atoms): from 14 s (80 k-points, 2 steps) to 27 s (36 k-points, 9 steps) on 16 vCPUs (Intel Xeon), summing to 74 s.", "r²SCAN+rVV10 single point with band energies, 3 runs (14 atoms, 48 k-points): from 9 s (bands at 43 k-points) to 23 s (bands at 114 k-points) on 16 vCPUs, summing to 49 s.", "r²SCAN+rVV10+SOC single point with band energies (14 atoms, 24 k-points, bands at 14 k-points): 32 s on 16 vCPUs (Intel Xeon).", "Together these used 47 vCPU-minutes."]}}